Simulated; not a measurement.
{"formula": "Ta6FeAs2", "space_group": "P-62m", "property": "magnetic moments under pressure", "method": {"name": "r²SCAN, from cells of slightly less and more volume with the shape and atoms relaxed, at 0 K", "program": "dft", "known_error": "In our tests of r²SCAN on three strongly magnetic metals, the net moment's fall with pressure was within 12% of the measured one in two of them, but three times too small in YFe₂, and in 29 crystals whose d ln m/d ln V was 1 or more, another meta-GGA found no magnetic order in half, and typically differed by a factor of two in the rest."}, "notes": ["The values leave out spin–orbit coupling.", "The remaining notes are on the crystal's structure and ground state.", "r²SCAN puts the magnetic metals Cr, Fe and Co too low in energy beside many of their compounds, so one that has been made can seem unstable, most of all where that element is among its competing phases."], "caution": "The crystal's structure or ground state is in some doubt; see the notes after the results.", "structure": {"cell": {"a": 7.052, "c": 3.414}, "sites": [["Ta", "3f", 0.4086, 0, 0], ["Ta", "3g", 0.7516, 0, 0.5], ["Fe", "1a", 0, 0, 0], ["As", "2d", "1/3", "2/3", 0.5]], "relaxed_in": "r²SCAN", "starting_structure": "a calculated one from the Alexandria database"}, "values": {"log_moment_slope_with_log_volume": 14.7, "hydrostatic_bulk_modulus_GPa": 216}, "ground_state": {"method": "r²SCAN", "program": "dft", "energy_above_hull_meV_per_atom": 76, "magnetic_order": "antiferromagnetic", "kind_of_order_is_decided_in_this_method": false}, "notes_on_the_results": {"notes": ["With 2% less and more volume (steps of 0.02 in ln V), and the shape and atoms relaxed, in the same magnetic order, the pressure changes by +4.52 and −4.12 GPa, which is a bulk modulus of 216 GPa. Each 1% of volume changes a by 0.30% and c by 0.40%.", "The integral of the spin density's size, which is 0.09 μB per atom, changes by −29.47% when squeezed and by +29.52% when stretched, so d ln m/d ln V is 14.75.", "The remaining notes are on the crystal's structure and ground state.", "The magnetic order is undecided, since the lowest states are too close to rank with confidence. DFT often gives a metal weak moments that the real one lacks, so this one's may not be real."]}, "run_times": {"this_property": ["r²SCAN relaxation in a fixed cell, 6 runs (18 atoms, 392 k-points, spin-polarised): from 64 s (1 step) to 1.7 min (3 steps) on 16 vCPUs (AMD EPYC), summing to 7.9 min."]}}